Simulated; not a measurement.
{"formula": "Sr2CoSi2O7", "space_group": "P-42_1m", "property": "surface energy and band edges", "of": {"face": "(1 1 0)", "termination": "half a plane of Co, with 2 O at 0.64 Å beneath it as cut"}, "method": {"name": "r²SCAN+U (U = 2.3 eV on Co) on a slab", "program": "dft", "known_error": "Magnets with a gap are untested, and on ten faces of other crystals ionisation energies were on average 0.8 eV too low in r²SCAN and 0.4 eV off in HSE06, and up to 1.7 and 1.1 too low. No slab in those tests had a U."}, "notes": ["The slab was started in the crystal's magnetic order, and no other was tried at the face.", "The band edges are the crystal's own, and leave out the face's states in the gap.", "The moments are sizes, for each element's outermost atoms, however deep those lie. Each is within a sphere whose radius is about 0.4 of its atom's shortest bond, so a change in that bond at the face changes the value by that alone.", "The cut leaves half of one plane on each side, and a face that ends in a whole plane can have very different values.", "The cut breaks 10.2 Sr–O (2.55 to 2.56 Å) and 6.8 Co–O (1.96 Å) bonds per nm², for the two new faces together.", "The slab is bare and stoichiometric. A learned potential (PET-OMat) chose its cut and starting positions, from which r²SCAN+U relaxed it, with its middle held. A reconstruction may have been missed.", "The remaining notes are on the crystal's structure and ground state.", "In our tests on oxides, the gap in r²SCAN with a U missed measured ones by 0.5 eV on average, and was about as often too wide as too narrow.", "r²SCAN+U can choose the wrong magnetic order, or give one to a crystal that really has none."], "caution": "Some of these results are doubtful; see the notes after them.", "values": {"surface_energy_J_per_m2": 1.24, "ionisation_energy_eV": 5.06, "electron_affinity_eV": 1.38, "gap_at_face_eV": 3.04, "filled_surface_states_above_valence_top_eV": 0.15, "empty_surface_states_below_conduction_bottom_eV": 0.5, "tensile_surface_stress_averaged_over_directions_N_per_m": 0.8, "outer_atoms_move_out_from_slab_middle_A": {"Co": -0.63}, "moment_within_spheres_of_topmost_atoms_μB": {"Co": 2.55}, "their_moment_within_spheres_in_the_crystal_μB": {"Co": 2.51}}, "structure": {"cell": {"a": 8.036, "c": 5.165}, "sites": [["Sr", "4e", 0.1658, 0.6658, 0.4934], ["Co", "2a", 0, 0, 0], ["Si", "4e", 0.3618, 0.8618, 0.0548], ["O", "2c", 0, 0.5, 0.8381], ["O", "4e", 0.3602, 0.8602, 0.7449], ["O", "8f", 0.0795, 0.1917, 0.7991]], "relaxed_in": "r²SCAN+U (U = 2.3 eV on Co)", "starting_structure": "a calculated one from the Materials Project", "slab": {"atoms": 144, "thickness_A": 17.0, "surface_cell": {"a": 10.33, "b": 11.36, "gamma": 90.0}}}, "ground_state": {"method": "r²SCAN+U", "program": "dft", "energy_above_hull_meV_per_atom": 0, "magnetic_order": "antiferromagnetic"}, "notes_on_the_results": {"notes": ["Relaxing moves Co atoms by up to 1.9 Å, so the values are of a face that has rearranged, and may no longer end as it was cut.", "A calculation of the band edges in HSE06 failed.", "In the slab's middle, the orbitals that have a U started from the crystal's own filling. Near its faces they went on from a thinner slab's, which had started from that too. The free atoms were slightly shaken. Some or all of the outer Co ions ended in another filling than the crystal's. The outer ions' other fillings weren't searched, and one may lie lower.", "Another cut of this face gives 1.23 J/m², as the mean of its two sides."]}, "run_times": {"this_property": ["The learned potential PET-OMat, first guess at the structure, which DFT may not use (24 atoms): 12 s on 4 vCPUs (AMD EPYC).", "The learned potential PET-OMat, screening and relaxations of candidate slabs, 4 runs: from 4.5 min (at most 96 atoms, 1 face) to 12 min (at most 96 atoms, 8 faces) on 16 vCPUs (AMD EPYC), summing to 34 min.", "r²SCAN+U relaxation in a fixed cell, 12 runs (spin-polarised): from 30 s (24 atoms, 54 k-points, 5 steps) to 6.9 min (120 atoms, 4 k-points, cell with vacuum, 7 steps) on 16 vCPUs (AMD EPYC), summing to 38 min.", "r²SCAN+U single point, 15 runs (spin-polarised): from 16 s (24 atoms, 54 k-points) to 3.5 min (120 atoms, 9 k-points, cell with vacuum) on 16 vCPUs (AMD EPYC), summing to 21 min.", "r²SCAN+U single point, 2 runs (24 atoms, spin-polarised): 38 s (36 k-points) and 55 s (40 k-points) on 4 vCPUs (AMD EPYC).", "r²SCAN+U single point with band energies, 4 runs (spin-polarised, cell with vacuum): from 2.8 min (72 atoms, 8 k-points, bands at 22 k-points) to 9.8 min (144 atoms, 4 k-points, bands at 14 k-points) on 16 vCPUs (AMD EPYC), summing to 23 min.", "r²SCAN+U single point with band energies, 2 runs (24 atoms, bands at 1 k-point, spin-polarised): 19 s (16 k-points) and 30 s (36 k-points) on 4 vCPUs (AMD EPYC).", "HSE06 single point (24 atoms, 16 k-points, spin-polarised): 33 s on 16 vCPUs (AMD EPYC).", "HSE06 single point, unfinished (72 atoms, 4 k-points, spin-polarised, cell with vacuum): 5.0 h on 32 vCPUs (AMD EPYC).", "HSE06 single point, 2 runs (48 atoms, 6 k-points, spin-polarised, cell with vacuum): 65 min to 1.7 h each on 16 vCPUs (AMD EPYC).", "HSE06 single point, out of memory (96 atoms, 4 k-points, spin-polarised, cell with vacuum): 16 s on 32 vCPUs (AMD EPYC).", "Together these used 236 vCPU-hours.", "These runs were for 4 cuts of its faces together."]}}